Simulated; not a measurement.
{"formula": "ScZr14Ti", "space_group": "Amm2", "property": "Bader charges", "method": {"name": "r²SCAN, with Bader's analysis of the density", "program": "our DFT code", "known_error": "In our tests on over 100 crystals, our DFT code's and VASP's mean charges of an element differed by 0.01 e in the median, and by about 0.3 e at most, in perchlorates, where our DFT code's match a calculation with all the electrons."}, "notes": ["Sites are numbered by element in the order of the structure's list, and are given only where an element's atoms differ by 0.05 e or more.", "A Bader charge is not an oxidation state: in a salt it's usually smaller, and in an alloy it also counts how the atoms share the space.", "Our own script averages the atoms' charges, and gives any maximum of the density on a bond between two like atoms of a non-metal or metalloid to those atoms.", "Electrons between the atoms, as in an electride, count as an atom's unless the density has a maximum there.", "The remaining notes are on the crystal's structure and ground state.", "r²SCAN can give a metal moments that are too large, or that the real one lacks, and can choose the wrong order."], "values": {"mean_charges_e": {"Sc": 1.22, "Zr": -0.05, "Ti": -0.56}, "charges_of_unlike_sites_e": {"Zr1": 0.39, "Zr2": -0.61, "Zr3": 0.03, "Zr4": -0.12, "Zr5": -0.18, "Zr6": -0.07, "Zr7": 0.06}, "mean_basin_volumes_Å3": {"Sc": 13.5, "Zr": 23.8, "Ti": 22.5}}, "structure": {"cell": {"a": 9.804, "b": 7.678, "c": 9.811}, "sites": [["Sc", "2a", 0, 0, 0], ["Zr", "2b", 0.5, 0, 0.0147], ["Zr", "2b", 0.5, 0, 0.5739], ["Zr", "4c", 0.2343, 0, 0.2304], ["Zr", "4c", 0.2658, 0, 0.7835], ["Zr", "4d", 0, 0.2122, 0.7234], ["Zr", "4e", 0.5, 0.2081, 0.2903], ["Zr", "8f", 0.2451, 0.2121, 0.5073], ["Ti", "2a", 0, 0, 0.4409]], "relaxed_in": "r²SCAN", "starting_structure": "a calculated one from the Alexandria database"}, "ground_state": {"method": "r²SCAN", "program": "our DFT code", "energy_above_hull_meV_per_atom": 76, "magnetic_order": "ferromagnetic"}, "run_times": {"this_property": ["Our DFT code, r²SCAN single point with Bader charges (16 atoms, 240 k-points, spin-polarised): 1.7 min on 16 vCPUs (AMD EPYC)."]}}